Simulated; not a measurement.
{"material": "amorphous Si₄O₅N₂", "defect": "C in place of N", "method": "These results are calculated by density functional theory, in the hybrid HSE06 unless a key names another functional. The film is modelled by 6 periodic cells, with no surface, which were chosen from 32 for a low energy, a wide gap and few dangling bonds. First learned NEP potentials quenched them from the melt at about 4 K/ps and a chosen density, with springs against gas molecules, and the learned PET-MAD-S 1.6 annealed those. r²SCAN then aged each by keeping whichever of over 100 local disturbances lowered it, and r²SCAN+rVV10 relaxed it to zero stress. Plain r²SCAN then relaxed its atoms once more. Each site is a random N atom of a cell. The film only relaxes about the defect, and isn't melted or annealed with it, so an impurity that was there during growth may be bonded otherwise. Our plane-wave PAW DFT code relaxed each charge at fixed volume and spin, first in r²SCAN (500 eV) from distorted starts and from the neighbouring charges' structures, and then in HSE06 (450 eV) from the best of those, at the k-point (¼, ¼, ¼), with Γ too for the band edges. Spin–orbit coupling and zero-point motion are left out. Charged cells have Kumagai and Oba's correction, and vertical levels that of Gake et al., both in our own code, with the film's dielectric constants from perturbation theory in r²SCAN, at Γ in one to three of its cells.", "known_error": "In our tests, mostly on vacancies, H and main-group guests in oxides and nitrides, a site's thermodynamic level in HSE06 moved by 0.05 eV in VASP at the same structures (root mean square), by 0.2 in a cell four times as large, and by 0.2 with 60% more starts, which moved a mean of six sites by 0.1. Most hardly moved, and a few by 1 eV or more. Those starts moved HSE06's vertical levels by 0.4 eV, and formation energies in both HSE06 and r²SCAN by 0.2, apart from two sites in Si₃N₄. Where we compared them, HSE06's gaps of such cells lay from about 1.5 eV under measured ones (SiO₂ and AlN) to about 1 over (Nb₂O₅), so whether a level near an edge is in a real film's gap isn't settled.", "check_against_measurements": "We found no measured level of an identified defect in an amorphous nitride. In HSE06, eleven vertical levels in amorphous oxides were 0.9 eV from measured absorption, photoemission and detrapping energies (root mean square), which misses our bar of 0.6, though an absorption also has the attraction that these leave out. The error in a change was 1.2 eV, against 2.1 for predicting none. HSE06's thermodynamic levels in two silicate glasses failed against redox potentials in melts: under 80% of pairs were in order, and changes were worse than predicting none. A melt compensates each charge and these cells don't, and the errors follow the defect's charge, by about 1 eV for each unit.", "warnings": ["Some of these results are doubtful; see the notes after them."], "definitions": "A level is the Fermi level at which two relaxed charges are equal in energy, whatever barrier lies between them. A vertical level keeps the atoms of its first charge, and has no attraction between electron and hole. Each method's edges are its own highest filled and lowest empty levels of the same cell with nothing added. They can be tail states, and they and the film's own traps can lie on the miscoordinated atoms that a fast quench leaves. U is the level at which a charge gains an electron less that at which it loses one. It is given only at sites where every carrier is on or beside the defect, so its mean needn't be the difference of the mean levels. A carrier counts as spread if under about half of it lies in a sphere of 15 atoms' volume. So small a cell can't hold a shallow, hydrogen-like state. A state with no unpaired electron is spin-restricted. Each method has its own state of each charge, which is the lowest that it found, except that one with a spread carrier has to be 0.7 eV lower to count, and one with a carrier trapped elsewhere 0.5 eV. Charges that weren't tried can be lower, as the film itself can trap further carriers. A bond is any contact within 0.45 Å of the covalent radii's sum that no third atom bridges at over 80°. Formation energies have the Fermi level at the method's own valence edge, and exchange atoms with graphite and N₂ molecules. They leave out what the glass itself gained, where undoing the defect shows a gain. An atom's spin or share is that in its Voronoi cell.", "charges_tried": ["+2", "+1", "0", "−1"], "site": "6 of 6", "place_angstrom": [6.03, 2.82, 7.15], "bonds_of_the_N_that_was_there_in_r2scan": "Si at 1.69, Si at 1.75, Si at 1.75 Å", "the_host_cells_atoms_by_number_of_bonds_in_r2scan": {"N": {"2": 1, "3": 19}, "O": {"2": 50}, "Si": {"3": 1, "4": 39}}, "structure_before_relaxing_made_from_the_r2scan_host": {"lattice_angstrom": [[11.639, 0.125, -0.219], [0.125, 11.409, -0.137], [-0.219, -0.137, 11.221]], "positions_angstrom": {"N1": [8.12, 10.41, 4.03], "N2": [9.36, 0.56, 6.52], "N3": [5.11, 6.68, 9.82], "N4": [4.92, 9.62, 1.82], "N5": [10.39, 4.58, 4.05], "N6": [7.69, 3.04, 0.42], "N7": [8.94, 5.2, 1.93], "N8": [-0.1, 7.8, 9.24], "N9": [3.77, 2.01, 8.81], "N10": [2.62, 10.43, 1.35], "N11": [6.72, 1.04, 2.52], "N12": [0.15, 7.5, 0.45], "N13": [10.82, 1.34, 8.37], "N14": [5.14, 2.8, 1.83], "N15": [5.77, 8.65, 4.25], "N16": [9.09, 8.79, 10.3], "N17": [6.52, 9.17, 8.76], "N18": [7.24, 10.09, 6.27], "N19": [10.32, 3.21, 6.05], "O20": [1.63, 0.79, 9.92], "O21": [9.0, 10.52, 8.47], "O22": [10.14, 2.74, 1.54], "O23": [1.78, 6.83, 2.58], "O24": [3.99, 0.15, 11.02], "O25": [11.39, 1.98, 3.76], "O26": [6.8, 8.66, 0.02], "O27": [10.94, 6.97, 2.81], "O28": [6.47, 1.94, 9.36], "O29": [1.51, 8.33, 7.02], "O30": [6.81, 4.61, 9.1], "O31": [7.72, 3.83, 5.15], "O32": [6.71, 7.11, 2.31], "O33": [9.65, 4.24, 10.77], "O34": [1.25, 3.5, 5.06], "O35": [3.26, 4.7, 9.05], "O36": [4.26, 7.05, 2.67], "O37": [3.21, 3.71, 6.64], "O38": [8.88, 7.87, 1.41], "O39": [0.13, 2.66, 10.81], "O40": [3.54, 6.96, 7.78], "O41": [3.2, 2.75, 0.05], "O42": [8.24, 10.43, 1.23], "O43": [1.72, 5.82, 6.23], "O44": [9.09, 5.71, 6.29], "O45": [4.17, 9.08, 10.32], "O46": [1.31, 2.94, 8.44], "O47": [11.62, 4.85, 1.42], "O48": [5.34, 0.11, 7.84], "O49": [7.44, 6.06, 0.03], "O50": [4.67, 9.39, 6.62], "O51": [8.29, 7.85, 5.11], "O52": [3.16, 5.06, 4.18], "O53": [0.12, 10.09, -0.1], "O54": [5.31, 2.63, 4.48], "O55": [4.01, 0.62, 3.23], "O56": [0.45, 9.22, 2.4], "O57": [0.14, 0.42, 1.9], "O58": [3.25, 4.86, 1.61], "O59": [8.62, 7.87, 7.78], "O60": [3.39, 7.6, 5.29], "O61": [9.38, 0.69, 2.84], "O62": [10.71, 7.83, 6.32], "O63": [7.2, 1.27, 5.3], "O64": [5.22, 4.52, -0.13], "O65": [11.38, 10.12, 7.49], "O66": [0.38, 5.12, 10.25], "O67": [3.37, 9.87, 4.19], "O68": [2.34, 6.84, 10.17], "O69": [8.63, 2.96, 8.0], "Si70": [11.46, 4.39, -0.17], "Si71": [0.51, 1.89, 9.44], "Si72": [4.17, 3.78, 0.84], "Si73": [3.1, 5.95, 2.8], "Si74": [10.68, 1.49, 2.4], "Si75": [2.38, 4.53, 5.5], "Si76": [6.56, 2.73, 5.54], "Si77": [10.83, 8.68, 10.42], "Si78": [4.06, 10.2, 0.36], "Si79": [3.13, 1.33, 10.28], "Si80": [7.97, 6.51, 1.48], "Si81": [9.78, 2.12, 7.2], "Si82": [5.96, 10.03, 7.37], "Si83": [7.32, 9.12, 4.83], "Si84": [7.12, 3.17, 8.47], "Si85": [9.25, 4.4, 5.37], "Si86": [10.52, 5.41, 2.57], "Si87": [3.54, 6.28, 9.24], "Si88": [11.34, 3.29, 4.67], "Si89": [5.46, 8.11, 2.62], "Si90": [0.43, 7.6, 2.13], "Si91": [8.14, 11.36, 5.52], "Si92": [6.05, 5.34, 10.33], "Si93": [9.06, 3.79, 0.85], "Si94": [4.32, 8.9, 5.12], "Si95": [8.29, 9.09, 8.79], "Si96": [2.52, 7.18, 6.57], "Si97": [2.87, 3.36, 8.21], "Si98": [8.32, 9.03, 0.45], "Si99": [0.73, 6.69, 10.3], "Si100": [0.03, 8.41, 7.64], "Si101": [8.13, 11.3, 2.59], "Si102": [9.18, 7.32, 6.36], "Si103": [0.88, 10.41, 1.33], "Si104": [5.59, 8.34, 9.97], "Si105": [10.26, 11.23, 7.73], "Si106": [6.69, 2.3, 1.39], "Si107": [5.2, 1.7, 3.16], "Si108": [5.31, 1.65, 8.22], "Si109": [3.7, 10.49, 2.74], "C110": [6.03, 2.82, 7.15]}}, "gap_in_hse06_ev": 5.7, "gap_in_r2scan_ev": 4.69, "levels": [{"charges": "+2/+1", "above_valence_edge_in_hse06_ev": 0.85, "below_conduction_edge_in_hse06_ev": 4.85, "above_valence_edge_in_r2scan_ev": 0.01}, {"charges": "+1/0", "above_valence_edge_in_hse06_ev": 1.6, "below_conduction_edge_in_hse06_ev": 4.1, "above_valence_edge_in_r2scan_ev": 0.93}, {"charges": "0/−1", "above_valence_edge_in_hse06_ev": 2.98, "below_conduction_edge_in_hse06_ev": 2.72, "above_valence_edge_in_r2scan_ev": 2.35}], "vertical_levels": [{"from_charge": "+2", "to_charge": "+1", "above_valence_edge_in_hse06_ev": 2.98, "below_conduction_edge_in_hse06_ev": 2.72}, {"from_charge": "+1", "to_charge": "0", "above_valence_edge_in_hse06_ev": 3.94, "below_conduction_edge_in_hse06_ev": 1.76}, {"from_charge": "0", "to_charge": "+1", "above_valence_edge_in_hse06_ev": -0.66, "below_conduction_edge_in_hse06_ev": 6.36, "notes_on_hse06": ["Here it lies within the valence band."]}, {"from_charge": "0", "to_charge": "−1", "above_valence_edge_in_hse06_ev": 4.15, "below_conduction_edge_in_hse06_ev": 1.54}, {"from_charge": "−1", "to_charge": "0", "above_valence_edge_in_hse06_ev": 1.85, "below_conduction_edge_in_hse06_ev": 3.85}], "u_by_charge_in_hse06_ev": {"+1": 0.75, "0": 1.38}, "states_in_hse06": [{"charge": "+2", "unpaired_electrons": 1, "carriers": "on or beside the defect", "lowest_of_the_charges_tried_at_fermi_levels": "below 0.85 eV", "formation_energy_in_r2scan_ev": 2.77, "correction_included_in_hse06_ev": 1.26, "bonds_of_the_added_C": "O at 1.46, Si at 1.91, Si at 1.92 Å", "new_bonds_between_anions": ["O37–C110 at 1.46 Å"], "atoms_with_most_spin": [{"atom": "C110", "spin": 0.79}], "other_minima": [{"uncorrected_energy_over_this_in_hse06_ev": 1.21, "unpaired_electrons": 3, "carriers": "some trapped elsewhere in the film"}], "unpaired_electrons_tried_in_either_method": [1, 3], "starts": {"HSE06": 2, "r²SCAN": 20}, "largest_force_ev_per_angstrom": 0.035, "relaxed_positions_of_atoms_that_moved_over_0.15_angstrom": {"N1": [7.85, 10.74, 4.13], "N2": [9.22, 0.7, 6.54], "N6": [7.9, 2.91, -0.07], "N7": [8.9, 5.03, 1.95], "N9": [3.7, 2.07, 8.98], "N11": [6.98, 1.06, 2.19], "N14": [5.32, 2.68, 1.41], "N18": [7.13, 10.22, 6.36], "N19": [10.21, 3.32, 6.15], "O22": [10.03, 2.57, 1.53], "O26": [6.83, 8.5, 0.0], "O28": [6.41, 1.99, 9.03], "O30": [6.87, 4.59, 9.24], "O32": [6.87, 7.22, 2.5], "O34": [1.25, 3.47, 5.31], "O35": [3.16, 4.82, 8.82], "O37": [3.54, 3.51, 6.62], "O38": [8.94, 7.54, 1.16], "O40": [3.57, 7.15, 7.79], "O41": [3.03, 2.65, 0.17], "O42": [8.26, 10.09, 1.46], "O43": [1.99, 5.71, 6.35], "O44": [8.89, 5.84, 6.2], "O48": [5.12, 0.15, 7.89], "O49": [7.01, 5.74, 0.39], "O51": [8.34, 8.13, 5.1], "O54": [5.53, 2.74, 4.0], "O55": [4.25, 0.62, 3.07], "O57": [0.31, 0.46, 2.02], "O58": [3.41, 4.78, 1.63], "O61": [9.58, 0.44, 2.83], "O63": [6.83, 1.49, 5.87], "O64": [4.98, 4.4, -0.46], "O65": [11.28, 10.12, 7.31], "O67": [3.4, 10.01, 4.23], "O69": [8.68, 2.95, 8.32], "Si72": [4.14, 3.7, 0.71], "Si76": [6.31, 2.94, 5.39], "Si80": [7.9, 6.38, 1.56], "Si82": [5.84, 10.1, 7.45], "Si83": [7.24, 9.31, 4.9], "Si84": [7.5, 3.11, 9.4], "Si91": [7.91, 11.58, 5.66], "Si98": [8.35, 8.85, 0.45], "Si106": [6.82, 2.16, 0.93], "Si107": [5.42, 1.66, 2.81], "Si108": [5.1, 1.73, 8.12], "C110": [4.9, 2.99, 6.68]}}, {"charge": "+1", "unpaired_electrons": 2, "carriers": "on or beside the defect", "lowest_of_the_charges_tried_at_fermi_levels": "above 0.85 eV and below 1.60 eV", "formation_energy_in_r2scan_ev": 2.79, "correction_included_in_hse06_ev": 0.3, "bonds_of_the_added_C": "Si at 1.81, Si at 1.82 Å", "atoms_with_most_spin": [{"atom": "C110", "spin": 1.66}], "unpaired_electrons_tried_in_either_method": [0, 2], "starts": {"HSE06": 1, "r²SCAN": 16}, "largest_force_ev_per_angstrom": 0.017, "relaxed_positions_of_atoms_that_moved_over_0.15_angstrom": {"N6": [7.92, 2.94, 0.04], "N11": [6.97, 1.08, 2.26], "N14": [5.32, 2.7, 1.5], "N19": [10.17, 3.28, 6.16], "O25": [11.17, 1.95, 3.88], "O26": [6.84, 8.45, -0.06], "O28": [6.33, 1.8, 9.5], "O30": [6.79, 4.43, 9.22], "O31": [7.68, 4.0, 5.07], "O38": [8.93, 7.66, 1.28], "O42": [8.1, 10.19, 1.27], "O49": [7.26, 5.84, 0.17], "O54": [5.47, 2.76, 4.12], "O55": [4.27, 0.61, 3.08], "O57": [0.37, 0.49, 2.02], "O58": [3.34, 4.73, 1.69], "O61": [9.59, 0.35, 2.59], "O63": [7.26, 1.41, 5.19], "O64": [5.06, 4.5, -0.28], "O69": [8.53, 2.76, 8.33], "Si76": [6.56, 2.85, 5.32], "Si81": [9.68, 2.14, 7.32], "Si84": [7.45, 2.99, 9.51], "Si88": [11.22, 3.28, 4.78], "Si98": [8.33, 8.87, 0.41], "Si101": [8.23, 11.2, 2.5], "Si106": [6.8, 2.16, 0.98], "Si107": [5.42, 1.7, 2.9], "C110": [5.75, 2.78, 6.94]}}, {"charge": "0", "unpaired_electrons": 1, "carriers": "on or beside the defect", "lowest_of_the_charges_tried_at_fermi_levels": "above 1.60 eV and below 2.98 eV", "formation_energy_in_r2scan_ev": 3.72, "bonds_of_the_added_C": "Si at 1.79, Si at 1.84, Si at 1.85 Å", "atoms_with_most_spin": [{"atom": "C110", "spin": 0.79}], "unpaired_electrons_tried_in_either_method": [1], "starts": {"HSE06": 1, "r²SCAN": 14}, "largest_force_ev_per_angstrom": 0.038, "relaxed_positions_of_atoms_that_moved_over_0.15_angstrom": {"O31": [7.75, 3.86, 4.99], "O54": [5.34, 2.68, 4.34], "Si76": [6.57, 2.8, 5.4]}}, {"charge": "−1", "unpaired_electrons": 0, "lowest_of_the_charges_tried_at_fermi_levels": "above 2.98 eV", "formation_energy_in_r2scan_ev": 6.07, "correction_included_in_hse06_ev": 0.36, "bonds_of_the_added_C": "Si at 1.73, Si at 1.77, Si at 1.77 Å", "unpaired_electrons_tried_in_either_method": [0], "starts": {"HSE06": 1, "r²SCAN": 7}, "largest_force_ev_per_angstrom": 0.009, "relaxed_positions_of_atoms_that_moved_over_0.15_angstrom": {"O32": [6.8, 7.2, 2.42], "O48": [5.3, 0.07, 8.04], "O49": [7.32, 6.02, 0.17], "O63": [7.27, 1.35, 5.11]}}], "notes_on_the_results": {"warnings": ["HSE06 often shares a hole between two O in silica, as at five of our six sites of Al there, where spin resonance finds it on one.", "In Si₃N₄, in both HSE06 and r²SCAN, a longer search lowered a few sites of defects in place of N by 2 eV or more, as the network rebonded about them, so these formation energies are the least settled."]}}